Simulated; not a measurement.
{"series": "interstitial H in a stack of SiO₂ on the polar faces of GaN, by its depth at interface 1, the Ga face, (0001), of GaN under SiO₂", "what_changes": "its depth, and with it the local bonds and strain, and the potential of any built-in field, which in a glass is an accident of this small cell", "about": "These values are gathered from the members' own records, and the series may have further members that aren't given here. A pair of members is compared in the methods that have both. The methods disagree on it if two put it in opposite orders, each by more than any stated margin, and it's otherwise too close to tell if one is within that margin. Signs are counted likewise. A percentage is null where the mean size is within the margin. Agreement between methods doesn't show that they're right.", "quantities": [{"quantity": "the formation energy of charge −1, in eV, with atoms exchanged with their elements and the Fermi level at the valence edge of GaN"}, {"quantity": "the level 0/−1, in eV over the valence edge of GaN", "methods_and_checks": ["Plane-wave PAW DFT, with waves that fade out about a cutoff of 510 eV and end at 561, the one k-point (¼, ¼, ¼) and 0.01 eV of Gaussian smearing. The meta-GGA r²SCAN and the screened hybrid HSE06 each relaxed all the atoms, at a fixed lattice. Each cell is a periodic stack of 200 to 350 atoms or so, and a charge's images are corrected for in a model of layered dielectrics. Each charge has the lowest form that a search found near that site with the charge kept at the defect. Where a level lies outside the stack's gap, one of its charges is only metastable, and may lie several eV over a form that gives its carrier to the bands. A layer's band edges are calculated apart, in the same functional on a k-mesh, and lined up by the potential at its inner atoms. They are the bulk material's, and lack a thin layer's confinement, though a monolayer's are those of the lone sheet. A crystal's have r²SCAN's shift from spin–orbit coupling, which nothing else has, and a glass's lie in the tails of its bands. Against 10 measured levels of dangling bonds at Si and SiC under SiO₂, HSE06 was 0.58 eV off on average (28% of the gap). That failed our check, as it did no better between like cases than predicting no change. On Si its +1/0 levels were on average 0.31 eV too low (28%), and its 0/−1 levels 0.13 eV too high (12%). On SiC those of a C adatom over a second-layer C, which may not be the measured centre, were 2.01 eV too high (62%). On the hollow site, which was tried afterwards, its +1/0 level was 0.43 eV too low (13%), and its 0/−1 level 0.92 eV too high (28%). Against 46 measured levels of main-group defects in bulk crystals, placed in the middle of such stacks' channels, HSE06 gave a value for 43, and was 0.13 eV off on average (7% of the gap). That missed our marks, but beat predicting no change between like cases. Against 24 measured levels of transition metals placed likewise, HSE06 was 0.18 eV off on average (13% of the gap). That passed our check. Against 9 measured levels in insulators, which are less surely assigned, HSE06 gave a value for 7, and was 0.54 eV off on average (8% of the insulator's calculated gap), mostly too low. That missed our marks, but beat predicting no change between like cases. Against 36 measured valence offsets at insulators, HSE06 was 0.73 eV off on average (36% of their size), mostly too low. That missed our marks, but beat predicting no change between like cases. HSE06's isotropic hyperfine couplings were a median of 22% from 9 measured ones. That missed our marks, but beat predicting no change between like cases."], "members": [{"member": "in charge 0, 4.8 Å into the GaN from interface 2, the N face, (000-1), of GaN under SiO₂; in charge −1, 4.6 Å into the GaN from interface 2, the N face, (000-1), of GaN under SiO₂ (started beside N68)", "note": "In HSE06 these two charges are never the lowest together.", "HSE06": 1.98, "HISS": 2.38, "TASK": 1.4, "r²SCAN": 1.45}, {"member": "in charge 0, 5.0 Å into the GaN from interface 1, the Ga face, (0001), of GaN under SiO₂; in charge −1, 5.2 Å into the GaN from interface 1, the Ga face, (0001), of GaN under SiO₂ (started beside N101)", "note": "In HSE06 these two charges are never the lowest together.", "HSE06": 1.91, "HISS": 2.33, "TASK": 1.3, "r²SCAN": 1.38}, {"member": "in charge 0, 1.5 Å into the amorphous SiO₂ from interface 1, the Ga face, (0001), of GaN under SiO₂; in charge −1, 0.9 Å into the amorphous SiO₂ from interface 1, the Ga face, (0001), of GaN under SiO₂ (started beside O153)", "note": "In HSE06 these two charges are never the lowest together. In HSE06's charge 0 the H is no atom or hydride, but still a proton on an anion, and each electron beyond charge +1 lies on the stack's own atoms beside it.", "HSE06": 2.12, "HISS": 2.5, "TASK": 1.36, "r²SCAN": 1.48}, {"member": "in charge 0, 1.8 Å into the amorphous SiO₂ from interface 1, the Ga face, (0001), of GaN under SiO₂; in charge −1, 2.7 Å into the amorphous SiO₂ from interface 1, the Ga face, (0001), of GaN under SiO₂ (started beside O218)", "note": "In HSE06 these two charges are never the lowest together. In HSE06 these atoms have left their sites in the clean stack, by up to 1.8 Å: in charge 0 and −1, O153 and O243. The energies and levels of such a charge include that rearrangement. In HSE06's charge 0 the H is no atom or hydride, but still a proton on an anion, and each electron beyond charge +1 lies on the stack's own atoms beside it.", "TASK": 0.9}]}, {"quantity": "the formation energy of charge 0, in eV, with atoms exchanged with their elements"}, {"quantity": "the level +1/−1, in eV over the valence edge of GaN", "methods_and_checks": ["Plane-wave PAW DFT, with waves that fade out about a cutoff of 510 eV and end at 561, the one k-point (¼, ¼, ¼) and 0.01 eV of Gaussian smearing. The meta-GGA r²SCAN and the screened hybrid HSE06 each relaxed all the atoms, at a fixed lattice. Each cell is a periodic stack of 200 to 350 atoms or so, and a charge's images are corrected for in a model of layered dielectrics. Each charge has the lowest form that a search found near that site with the charge kept at the defect. Where a level lies outside the stack's gap, one of its charges is only metastable, and may lie several eV over a form that gives its carrier to the bands. A layer's band edges are calculated apart, in the same functional on a k-mesh, and lined up by the potential at its inner atoms. They are the bulk material's, and lack a thin layer's confinement, though a monolayer's are those of the lone sheet. A crystal's have r²SCAN's shift from spin–orbit coupling, which nothing else has, and a glass's lie in the tails of its bands. Against 10 measured levels of dangling bonds at Si and SiC under SiO₂, HSE06 was 0.58 eV off on average (28% of the gap). That failed our check, as it did no better between like cases than predicting no change. On Si its +1/0 levels were on average 0.31 eV too low (28%), and its 0/−1 levels 0.13 eV too high (12%). On SiC those of a C adatom over a second-layer C, which may not be the measured centre, were 2.01 eV too high (62%). On the hollow site, which was tried afterwards, its +1/0 level was 0.43 eV too low (13%), and its 0/−1 level 0.92 eV too high (28%). Against 46 measured levels of main-group defects in bulk crystals, placed in the middle of such stacks' channels, HSE06 gave a value for 43, and was 0.13 eV off on average (7% of the gap). That missed our marks, but beat predicting no change between like cases. Against 24 measured levels of transition metals placed likewise, HSE06 was 0.18 eV off on average (13% of the gap). That passed our check. Against 9 measured levels in insulators, which are less surely assigned, HSE06 gave a value for 7, and was 0.54 eV off on average (8% of the insulator's calculated gap), mostly too low. That missed our marks, but beat predicting no change between like cases. Against 36 measured valence offsets at insulators, HSE06 was 0.73 eV off on average (36% of their size), mostly too low. That missed our marks, but beat predicting no change between like cases. HSE06's isotropic hyperfine couplings were a median of 22% from 9 measured ones. That missed our marks, but beat predicting no change between like cases."], "members": [{"member": "in charge +1, 5.2 Å into the GaN from interface 2, the N face, (000-1), of GaN under SiO₂; in charge −1, 4.6 Å into the GaN from interface 2, the N face, (000-1), of GaN under SiO₂ (started beside N68)", "HSE06": 2.83, "HISS": 3.28, "TASK": 2.4, "r²SCAN": 2.22}, {"member": "in charge +1, 4.7 Å into the GaN from interface 1, the Ga face, (0001), of GaN under SiO₂; in charge −1, 5.2 Å into the GaN from interface 1, the Ga face, (0001), of GaN under SiO₂ (started beside N101)", "HSE06": 2.85, "HISS": 3.32, "TASK": 2.4, "r²SCAN": 2.24}, {"member": "in charge +1, 1.2 Å into the GaN from interface 1, the Ga face, (0001), of GaN under SiO₂; in charge −1, 0.9 Å into the amorphous SiO₂ from interface 1, the Ga face, (0001), of GaN under SiO₂ (started beside N133)", "HISS": 2.26, "TASK": 1.14, "r²SCAN": 1.2}, {"member": "in charge +1, 1.5 Å into the amorphous SiO₂ from interface 1, the Ga face, (0001), of GaN under SiO₂; in charge −1, 0.9 Å into the amorphous SiO₂ from interface 1, the Ga face, (0001), of GaN under SiO₂ (started beside O153)", "note": "In HSE06's charge 0 the H is no atom or hydride, but still a proton on an anion, and each electron beyond charge +1 lies on the stack's own atoms beside it.", "HSE06": 2.54, "HISS": 2.98, "TASK": 1.86, "r²SCAN": 1.88}, {"member": "in charge +1, 1.6 Å into the amorphous SiO₂ from interface 1, the Ga face, (0001), of GaN under SiO₂; in charge −1, 0.9 Å into the amorphous SiO₂ from interface 1, the Ga face, (0001), of GaN under SiO₂ (started beside O263)", "note": "In HSE06's charge 0 the H is no atom or hydride, but still a proton on an anion, and each electron beyond charge +1 lies on the stack's own atoms beside it.", "HSE06": 2.48, "HISS": 2.9, "TASK": 1.77, "r²SCAN": 1.81}, {"member": "in charge +1, 1.8 Å into the amorphous SiO₂ from interface 1, the Ga face, (0001), of GaN under SiO₂; in charge −1, 0.9 Å into the amorphous SiO₂ from interface 1, the Ga face, (0001), of GaN under SiO₂ (started beside O241)", "HSE06": 2.54, "HISS": 2.98, "TASK": 1.8, "r²SCAN": 1.87}, {"member": "in charge +1, 2.9 Å into the amorphous SiO₂ from interface 1, the Ga face, (0001), of GaN under SiO₂; in charge −1, 2.7 Å into the amorphous SiO₂ from interface 1, the Ga face, (0001), of GaN under SiO₂ (started beside O218)", "note": "In HSE06 these atoms have left their sites in the clean stack, by up to 1.8 Å: in charge 0 and −1, O153 and O243. The energies and levels of such a charge include that rearrangement. In HSE06's charge 0 the H is no atom or hydride, but still a proton on an anion, and each electron beyond charge +1 lies on the stack's own atoms beside it.", "HISS": 3.0}]}, {"quantity": "the level +1/0, in eV over the valence edge of GaN", "methods_and_checks": ["Plane-wave PAW DFT, with waves that fade out about a cutoff of 510 eV and end at 561, the one k-point (¼, ¼, ¼) and 0.01 eV of Gaussian smearing. The meta-GGA r²SCAN and the screened hybrid HSE06 each relaxed all the atoms, at a fixed lattice. Each cell is a periodic stack of 200 to 350 atoms or so, and a charge's images are corrected for in a model of layered dielectrics. Each charge has the lowest form that a search found near that site with the charge kept at the defect. Where a level lies outside the stack's gap, one of its charges is only metastable, and may lie several eV over a form that gives its carrier to the bands. A layer's band edges are calculated apart, in the same functional on a k-mesh, and lined up by the potential at its inner atoms. They are the bulk material's, and lack a thin layer's confinement, though a monolayer's are those of the lone sheet. A crystal's have r²SCAN's shift from spin–orbit coupling, which nothing else has, and a glass's lie in the tails of its bands. Against 10 measured levels of dangling bonds at Si and SiC under SiO₂, HSE06 was 0.58 eV off on average (28% of the gap). That failed our check, as it did no better between like cases than predicting no change. On Si its +1/0 levels were on average 0.31 eV too low (28%), and its 0/−1 levels 0.13 eV too high (12%). On SiC those of a C adatom over a second-layer C, which may not be the measured centre, were 2.01 eV too high (62%). On the hollow site, which was tried afterwards, its +1/0 level was 0.43 eV too low (13%), and its 0/−1 level 0.92 eV too high (28%). Against 46 measured levels of main-group defects in bulk crystals, placed in the middle of such stacks' channels, HSE06 gave a value for 43, and was 0.13 eV off on average (7% of the gap). That missed our marks, but beat predicting no change between like cases. Against 24 measured levels of transition metals placed likewise, HSE06 was 0.18 eV off on average (13% of the gap). That passed our check. Against 9 measured levels in insulators, which are less surely assigned, HSE06 gave a value for 7, and was 0.54 eV off on average (8% of the insulator's calculated gap), mostly too low. That missed our marks, but beat predicting no change between like cases. Against 36 measured valence offsets at insulators, HSE06 was 0.73 eV off on average (36% of their size), mostly too low. That missed our marks, but beat predicting no change between like cases. HSE06's isotropic hyperfine couplings were a median of 22% from 9 measured ones. That missed our marks, but beat predicting no change between like cases."], "members": [{"member": "in charge +1, 5.2 Å into the GaN from interface 2, the N face, (000-1), of GaN under SiO₂; in charge 0, 4.8 Å into the GaN from interface 2, the N face, (000-1), of GaN under SiO₂ (started beside N68)", "note": "In HSE06 these two charges are never the lowest together.", "HSE06": 3.69, "HISS": 4.19, "TASK": 3.41, "r²SCAN": 3.0}, {"member": "in charge +1, 4.7 Å into the GaN from interface 1, the Ga face, (0001), of GaN under SiO₂; in charge 0, 5.0 Å into the GaN from interface 1, the Ga face, (0001), of GaN under SiO₂ (started beside N101)", "note": "In HSE06 these two charges are never the lowest together.", "HSE06": 3.79, "HISS": 4.3, "TASK": 3.51, "r²SCAN": 3.1}, {"member": "in charge +1, 1.5 Å into the amorphous SiO₂ from interface 1, the Ga face, (0001), of GaN under SiO₂; in charge 0, 1.5 Å into the amorphous SiO₂ from interface 1, the Ga face, (0001), of GaN under SiO₂ (started beside O153)", "note": "In HSE06 these two charges are never the lowest together. In HSE06's charge 0 the H is no atom or hydride, but still a proton on an anion, and each electron beyond charge +1 lies on the stack's own atoms beside it.", "HSE06": 2.97, "HISS": 3.45, "TASK": 2.37, "r²SCAN": 2.28}, {"member": "in charge +1, 2.9 Å into the amorphous SiO₂ from interface 1, the Ga face, (0001), of GaN under SiO₂; in charge 0, 1.8 Å into the amorphous SiO₂ from interface 1, the Ga face, (0001), of GaN under SiO₂ (started beside O218)", "note": "In HSE06 these two charges are never the lowest together. In HSE06 these atoms have left their sites in the clean stack, by up to 1.8 Å: in charge 0 and −1, O153 and O243. The energies and levels of such a charge include that rearrangement. In HSE06's charge 0 the H is no atom or hydride, but still a proton on an anion, and each electron beyond charge +1 lies on the stack's own atoms beside it."}]}, {"quantity": "the formation energy of charge +1, in eV, with atoms exchanged with their elements and the Fermi level at the valence edge of GaN"}]}